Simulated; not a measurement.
{"formula": "ScSiTe3", "space_group": "P-31m", "property": "point defect", "of": {"defect": "I on Te's site"}, "method": {"name": "DD-RSH-CAM supercell at one k-point, with the atoms held where r²SCAN+rVV10 left them after a search in PBEsol, and corrected for its size", "program": "VASP 6.6.1, with our DFT code for the band gap and the permittivities, and pydefect 0.10.1 for the correction", "known_error": "Seventeen donors' levels were 0.19 eV from measured ones on average, but the six deeper than 0.1 eV were 0.4 off and the worst 1.7."}, "notes": ["Charges from +1 to −1 were calculated, in a supercell of 50 atoms whose images lie 10.0 Å apart. There, at one mean-value k-point, away from Γ, VASP relaxed ten defect structures with PBEsol, and then, with r²SCAN+rVV10, the best at each charge that the defect held. A relaxation stops, often at its first step in the second functional, once it is predicted to gain under 4 meV more in the first or 8 meV in the second, and that gain is counted. One that runs out of steps may have up to 50 meV left. The size correction (after Kumagai and Oba) uses a static permittivity of 7.0 to 15.7 by axis.", "Only the nearest neighbours are listed, so longer bonds may be left out.", "A shallow level's depth isn't the hybrid's own, since the model takes its mass and permittivity from the study in r²SCAN.", "The remaining notes are on the crystal's structure and ground state.", "Without spin–orbit coupling, a narrow gap in r²SCAN+rVV10 of a compound of Sb, Te, Hg or Tl can be too wide as well as too narrow.", "With spin–orbit coupling a gap in r²SCAN+rVV10 is usually too narrow, so it needn't be nearer the real one than the gap without."], "caution": "Some of these results are doubtful; see the notes after them.", "values": {"host_band_gap_eV": 1.39, "stable_charges": [1, 0], "transition_levels": [{"charges": "+1/0", "above_valence_band_eV": 1.33, "below_conduction_band_eV": 0.05, "kind": "shallow donor"}]}, "structure": {"cell": {"a": 7.023, "c": 7.161}, "sites": [["Sc", "2c", "1/3", "2/3", 0], ["Si", "2e", 0, 0, 0.1596], ["Te", "6k", 0.3433, 0, 0.2591]], "relaxed_in": "r²SCAN+rVV10", "starting_structure": "a guess, made by putting other elements into another crystal's structure, and relaxing or resizing it with learned potentials"}, "ground_state": {"method": "r²SCAN+rVV10", "program": "our DFT code", "energy_above_hull_meV_per_atom": 0, "magnetic_order": "none"}, "notes_on_the_results": {"notes": ["VASP then ran DD-RSH-CAM on two of the defect's structures and on the perfect cell, with the atoms held. Those are the states that were stable in r²SCAN or might become so, and the hybrid hasn't tested any other charge. The valence-band top is the perfect cell's highest level, moved by r²SCAN's step from its k-point to the true top, and the gap of 1.4 eV is DD-RSH-CAM's by our DFT code. These values leave out spin–orbit coupling, which narrows the ground state's gap by 0.24 eV. DD-RSH-CAM's share of exact exchange falls from 100% at short range to 11% at long range, which is the inverse of the crystal's electronic permittivity, and is half way between at 0.4 Å.", "As the Fermi level rises through the gap, the defect's charge goes from +1 to 0. (+1/0) is shallow: no deeper state of its electron was found, and a hydrogen-like model with a calculated band mass of 0.54 free-electron masses binds it by roughly 0.052 eV. No negative state was found to be stable in the gap.", "Counting from the valence-band top, the study from r²SCAN+rVV10's energies, in HSE06's gap of 1.2 eV, has (+1/0) shallow, about 0.052 eV from the conduction-band bottom by a hydrogen-like model.", "At a charge of +1, it has 1 Si at 2.63 Å and 2 Sc at 3.09 Å, where Te had 1 Si at 2.51 Å and 2 Sc at 2.96 Å.", "At a charge of −1 the extra electrons spread widely from each of the search's usual starting structures that settled in PBEsol, whose conduction band lies too low. So four distorted starting structures were relaxed again at a k-point where that band lies 0.07 eV higher. None gave a settled structure with those electrons localised in the gap. A DX centre isn't ruled out."]}, "run_times": {"this_property": ["Our DFT code, r²SCAN DFPT permittivity and Born charges with their ground state (10 atoms, 81 k-points, further k-points of its own for the field's response): 32 s on 16 vCPUs (AMD EPYC).", "Our DFT code, RPA@r²SCAN dielectric matrix at one q-point with its ground state (10 atoms, 3 k-points, 1,276 empty bands, 150 eV screening cutoff): 29 s on 16 vCPUs (AMD EPYC).", "Our DFT code, DD-RSH-CAM single point (10 atoms, 4×4×4 k-mesh): 61 s on 16 vCPUs (AMD EPYC).", "Our DFT code, DD-RSH-CAM's screened stand-in single point with band energies (10 atoms, 4×4×4 k-mesh, bands at 4 k-points): 2.1 min on 16 vCPUs (AMD EPYC).", "Our DFT code, r²SCAN single point, 2 runs (10 atoms): 10 s (150 k-points) and 14 s (4×4×4 k-mesh) on 4 vCPUs.", "Our DFT code, r²SCAN single point with band energies (10 atoms, 81 k-points, bands at 66 k-points): 8 s on 16 vCPUs (AMD EPYC).", "Our DFT code, r²SCAN single point with band energies, 4 runs (10 atoms): from 11 s (4×4×4 k-mesh, bands at 4 k-points) to 22 s (81 k-points, bands at 35 k-points) on 4 vCPUs, summing to 62 s.", "Our DFT code, HSE06 single point with band energies (10 atoms, 4×4×4 k-mesh, bands at 4 k-points): 1.7 min on 16 vCPUs (AMD EPYC).", "Our DFT code, r²SCAN DFPT Γ-point phonons, permittivity and Born charges with their ground state (10 atoms, 81 k-points, further k-points of its own for the field's response): 59 s on 16 vCPUs (AMD EPYC).", "pydefect, finite-size charge corrections, 10 runs: 2 to 3 s each on 4 vCPUs (AMD EPYC), summing to 22 s.", "Its runs, timed or not, include those on the perfect crystal, and the semilocal search for the defect's structures."]}}